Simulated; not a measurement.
{"property": "hyperfine couplings of a paramagnetic defect, as ESR and ENDOR would see them", "host": "α-Al₂O₃", "formula": "Al2O3", "defect": "N on a site of O next to Zr on a site of Al", "symbol": "N_O–Zr_Al", "charge": 1, "spin_S": "1/2", "method": "Every coupling is calculated by DFT, and not measured, in the plane-wave PAW program VASP 6.6.1 (a patched build), with the tensors as in Szász, Hornos, Marsman and Gali (Phys. Rev. B 88, 075202). Each is under its method's name: the screened hybrid HSE06; DD-PBE0, an unscreened hybrid with a share of 1/ε∞ = 0.322 of exact exchange (with ε∞ from r²SCAN in our DFT code); the meta-GGA r²SCAN; or the GGA PBEsol. With less exact exchange a trapped carrier tends to spread further. The cell has 190 sites, on r²SCAN's lattice from our DFT code, with the Γ point alone, a cutoff of 400 eV and the PAW files Al_GW, N, O and Zr_sv_GW. The starting structure and the spin came from an earlier search over sites, shapes and spins, in r²SCAN and HSE06 in our DFT code. HSE06 relaxed it at that spin, aiming at forces under 0.05 eV/Å. Each method was then made self-consistent at that one structure and spin, from HSE06's orbitals. The contact term includes VASP's perturbative term for the core's polarisation at N and O, which VASP finds with a GGA's potential in every method. It leaves out the frozen core's polarisation at Al and Zr. The calculation is scalar-relativistic, with no spin–orbit coupling, and so has no g shift and no orbital term. It has no vibrations either. Nuclear spins, moments and abundances are from EasySpin's table, after Stone (IAEA INDC(NDS)-0658 and 0650).", "lab_check": "For nuclei other than transition-metal guests' own, the method passed its check against 73 measured couplings of 45 centres: HSE06's median error in a coupling's size was 7%, with 65 within 30%. DD-PBE0's was 7%, r²SCAN's 10% and PBEsol's 19%. HSE06's median error in 16 measured quadrupole couplings' sizes was 8%, and 58 of 71 centres had the point group of their source's model. Signs weren't checked, and many of the measured values were read from abstracts or from others' tables. Another 8 measured centres have no finished calculation.", "known_error": "In tests in HSE06 on a few centres, the largest coupling of the atom with the most spin changed by up to 7% in a cell twice as large (5 centres, in SiC, AlN, Si₃N₄ and HfO₂), by up to 3% with a higher cutoff and finer grids (9 centres), and by under 1% when relaxed further (10). In the first two of those tests, weaker couplings changed by up to 11% and 6%. All of those were at the Γ point. For five more centres in smaller cells of InGaZnO₄, In₂O₃ and ZnO, three of them at a mean-value point, the higher cutoff and finer grids changed none by over 4%. In narrower gaps the spin reaches further, and the errors are larger: for Se⁺ in Si, in PBEsol, 512 sites on a mesh changed the nearest Si's coupling by about 20%, and a weaker one by over a factor of two. Each PAW file was tested on a few small radicals or free ions, against all-electron X2C in PySCF in the same functional, with the coupling's operator by our own code. Each isotope below has VASP's error in a for the worst test with s-like spin, and for the worst with pure p or d spin, whose a comes from polarisation alone, where there was such a test. Those errors are percentages of the all-electron HSE06 value, and a positive one lies on the side away from zero. With p or d spin, much of r²SCAN's and PBEsol's difference from HSE06 in a is this error in the core's treatment, so b and the atoms' spins compare the functionals more fairly. The field gradients weren't tested in that way. Quadrupole couplings of B, Zn, Ga, Ge and In may be somewhat off. Searching 61 defects again, with three times the random moves, found a lower state at 7 of their 183 stable charges (4%).", "definitions": "Couplings are for H = S·A·I, with the state's whole spin S, and include the sign of the isotope's magnetic moment. The isotropic part a is the contact term. The axial part b is half of the dipolar principal value of largest size, so an axial tensor has a + 2b along its axis and a − b across it. At g = 2, 28.0 MHz splits a line by 1 mT. Vzz is the electric field gradient's principal value of largest size, and η is |Vxx − Vyy|/|Vzz|. In the methods other than HSE06, b and Vzz are from the principal values whose axes lie nearest to HSE06's. An atom's spin is the net spin, in electrons, of all the space that is nearer to it than to any other atom, so a vacancy's is shared among its neighbours. The parts by angular momentum are those within its PAW sphere, which misses much of a diffuse orbital and can take in some of a neighbour's. Places are in Å from the defect's middle. They and the axes are in the Cartesian frame of the primitive cell below. A small v is a vacancy.", "notes": ["The quadrupole coupling of Al may be somewhat too small, through its PAW file.", "A small a of Zr is rough, and wasn't used in finding the point group. The couplings were calculated with VASP's fine grid doubled. "], "structure_in_HSE06": {"in_words": "One N lies on a 4-fold site of O, with 3 Al at 1.91 to 2.05 Å and 1 Zr at 2.18 Å. One Zr lies on a 6-fold site of Al, with 5 O at 1.97 to 2.17 Å and 1 N at 2.18 Å. Those two atoms are 2.18 Å apart.", "atoms_as_element_x_y_z_spin": ["N -0.38 -0.68 0.76 0.82", "Zr 0.38 0.68 -0.76 0.02", "Al -2.10 -0.71 1.59 0.00", "Al 0.35 -2.20 -0.16 0.00", "O 1.18 -0.96 -1.54 0.00", "O 1.35 2.23 -1.50 0.02", "O -1.47 0.78 -1.48 0.01", "Al 0.30 0.74 2.08 0.01", "O 1.87 0.76 0.74 0.01", "O -0.45 2.00 0.74 0.00"]}, "spin_on_all_atoms_by_element": {"HSE06": {"Al": 0.01, "N": 0.82, "O": 0.16, "Zr": 0.02}, "DD-PBE0": {"Al": 0.01, "N": 0.83, "O": 0.14, "Zr": 0.02}, "r²SCAN": {"Al": 0.0, "N": 0.8, "O": 0.18, "Zr": 0.01}, "PBEsol": {"Al": 0.01, "N": 0.73, "O": 0.25, "Zr": 0.02}}, "isotopes": {"¹⁴N": {"I": "1", "γ/2π_MHz/T": 3.078, "Q_barn": 0.02044, "natural_abundance_percent": 99.632, "tests_on_radicals": {"with s-like spin": {"all_electron_a_in_HSE06_MHz": 127, "VASP's_error_percent": {"HSE06": 2, "r²SCAN": 13, "PBEsol": 5}}, "with pure p spin": {"all_electron_a_in_HSE06_MHz": 26.2, "VASP's_error_percent": {"HSE06": 6, "r²SCAN": 67, "PBEsol": 22}}, "VASP's_error_in_b_in_HSE06_percent": 3}}, "⁹¹Zr": {"I": "5/2", "γ/2π_MHz/T": -3.975, "Q_barn": -0.176, "natural_abundance_percent": 11.22, "tests_on_radicals": {"with pure d spin": {"all_electron_a_in_HSE06_MHz": 241, "VASP's_error_percent": {"HSE06": 16, "r²SCAN": 58}}, "with s-like spin": {"all_electron_a_in_HSE06_MHz": -255, "VASP's_error_percent": {"HSE06": -12, "r²SCAN": -9, "PBEsol": -10}}, "VASP's_error_in_b_in_HSE06_percent": 0}}, "¹⁷O": {"I": "5/2", "γ/2π_MHz/T": -5.774, "Q_barn": -0.0256, "natural_abundance_percent": 0.038, "tests_on_radicals": {"with s-like spin": {"all_electron_a_in_HSE06_MHz": -275, "VASP's_error_percent": {"HSE06": 3, "r²SCAN": 15, "PBEsol": 6}}, "with pure p spin": {"all_electron_a_in_HSE06_MHz": -58.8, "VASP's_error_percent": {"HSE06": 5, "r²SCAN": 69, "PBEsol": 19}}, "VASP's_error_in_b_in_HSE06_percent": 2}}, "²⁷Al": {"I": "5/2", "γ/2π_MHz/T": 11.103, "Q_barn": 0.1466, "natural_abundance_percent": 100.0, "tests_on_radicals": {"with s-like spin": {"all_electron_a_in_HSE06_MHz": 640, "VASP's_error_percent": {"HSE06": -1, "r²SCAN": -5, "PBEsol": 0}}, "with pure p spin": {"all_electron_a_in_HSE06_MHz": -118, "VASP's_error_percent": {"HSE06": 4, "r²SCAN": 11, "PBEsol": -4}}, "VASP's_error_in_b_in_HSE06_percent": 0}}}, "about_the_shells": "No symmetry was imposed on the runs. The approximate point group has those of the crystal's operations that keep the nearby atoms within 0.07 Å (0.2 Å in a flexible network, if its bonds match), and the main spins and their couplings within 15%, in HSE06 or on a mesh if one was run. Spins and tensors are averaged over it, since the supercell and its k-point often have less symmetry than the defect. Where they split like nuclei by more than that, the group found is too low. A shell is the nuclei of one element that lie about as far from the defect's middle and whose principal values match within about 5% of the largest, by symmetry or by chance. Its values are their mean, and its place, neighbours and axis are those of one of them. Only the defect's own atoms, those with the most spin and the most strongly coupled are given, and none that lies nearly as close to the defect's image in the next cell. The values are for one frozen structure, whose spin can be gathered on fewer atoms than ESR finds. A real centre that hops or tunnels between like distortions shows their average, and one on another of the host's sites may differ.", "approximate_point_group": "C1", "shells": [{"nucleus": "¹⁴N", "count": 1, "role": "the defect's own and the one with the most spin in HSE06", "place_Å": "-0.38 -0.68 0.76", "neighbours": "3 Al at 1.91 to 2.05 Å and 1 Zr at 2.18 Å", "spin_on_each_atom": {"HSE06": 0.818, "DD-PBE0": 0.833, "r²SCAN": 0.797, "PBEsol": 0.727}, "spin_in_its_sphere_in_HSE06": {"s": 0.018, "p": 0.524}, "isotropic_a_MHz": {"HSE06": 21.9, "DD-PBE0": 23.1, "r²SCAN": 45.5, "PBEsol": 17.8}, "core's_part_of_a_in_HSE06_MHz": -37.4, "axial_b_MHz": {"HSE06": 37.9, "DD-PBE0": 38.3, "r²SCAN": 37.6, "PBEsol": 33.6}, "principal_values_in_HSE06_MHz": [97.6, -16.2, -15.7], "axis_of_b_in_HSE06": "0.51 -0.38 0.77", "quadrupole_coupling_eQVzz/h_MHz": {"HSE06": 5.97, "DD-PBE0": 6.07, "r²SCAN": 5.8, "PBEsol": 5.25}, "η_in_HSE06": 0.11}, {"nucleus": "⁹¹Zr", "count": 1, "role": "the defect's own", "place_Å": "0.38 0.68 -0.76", "from_the_nearest_atom_with_the_most_spin_Å": 2.18, "neighbours": "5 O at 1.97 to 2.17 Å and 1 N at 2.18 Å", "spin_on_each_atom": {"HSE06": 0.016, "DD-PBE0": 0.016, "r²SCAN": 0.014, "PBEsol": 0.016}, "spin_in_its_sphere_in_HSE06": {"s": 0.006, "p": 0.006, "d": 0.001, "f": 0.002}, "isotropic_a_MHz": {"HSE06": -42.1, "DD-PBE0": -42.9, "r²SCAN": -39.7, "PBEsol": -36.7}, "axial_b_MHz": {"HSE06": -11.3, "DD-PBE0": -11.2, "r²SCAN": -12.0, "PBEsol": -12.2}, "principal_values_in_HSE06_MHz": [-64.8, -31.3, -30.3], "axis_of_b_in_HSE06": "0.47 0.70 -0.54", "quadrupole_coupling_eQVzz/h_MHz": {"HSE06": -39.1, "DD-PBE0": -39.2, "r²SCAN": -39.3, "PBEsol": -38.8}, "η_in_HSE06": 0.11}, {"nucleus": "¹⁷O", "count": 1, "place_Å": "1.23 -0.67 2.83", "from_the_nearest_atom_with_the_most_spin_Å": 2.62, "neighbours": "4 Al at 1.85 to 2.02 Å", "spin_on_each_atom": {"HSE06": 0.044, "DD-PBE0": 0.041, "r²SCAN": 0.048, "PBEsol": 0.058}, "spin_in_its_sphere_in_HSE06": {"s": 0.002, "p": 0.037}, "isotropic_a_MHz": {"HSE06": -15.4, "DD-PBE0": -16.4, "r²SCAN": -17.1, "PBEsol": -10.9}, "core's_part_of_a_in_HSE06_MHz": 6.05, "axial_b_MHz": {"HSE06": -7.76, "DD-PBE0": -7.34, "r²SCAN": -8.52, "PBEsol": -9.6}, "principal_values_in_HSE06_MHz": [-30.9, -7.62, -7.6], "axis_of_b_in_HSE06": "0.61 0.09 0.78", "quadrupole_coupling_eQVzz/h_MHz": {"HSE06": 2.31, "DD-PBE0": 2.31, "r²SCAN": 2.19, "PBEsol": 2.15}, "η_in_HSE06": 0.53}, {"nucleus": "²⁷Al", "count": 1, "place_Å": "0.35 -2.20 -0.16", "from_the_nearest_atom_with_the_most_spin_Å": 1.93, "neighbours": "5 O at 1.81 to 2.03 Å and 1 N at 1.93 Å", "spin_on_each_atom": {"HSE06": 0.0, "DD-PBE0": 0.0, "r²SCAN": -0.002, "PBEsol": 0.0}, "spin_in_its_sphere_in_HSE06": {"s": -0.003, "p": -0.003, "d": 0.001}, "isotropic_a_MHz": {"HSE06": -23.0, "DD-PBE0": -23.7, "r²SCAN": -24.6, "PBEsol": -20.7}, "axial_b_MHz": {"HSE06": 1.34, "DD-PBE0": 1.35, "r²SCAN": 1.09, "PBEsol": 1.15}, "principal_values_in_HSE06_MHz": [-24.4, -24.3, -20.3], "axis_of_b_in_HSE06": "-0.29 0.61 0.74", "quadrupole_coupling_eQVzz/h_MHz": {"HSE06": 4.27, "DD-PBE0": 4.3, "r²SCAN": 4.18, "PBEsol": 4.24}, "η_in_HSE06": 0.91}, {"nucleus": "²⁷Al", "count": 1, "place_Å": "-2.10 -0.71 1.59", "from_the_nearest_atom_with_the_most_spin_Å": 1.91, "neighbours": "5 O at 1.86 to 2.00 Å and 1 N at 1.91 Å", "spin_on_each_atom": {"HSE06": 0.001, "DD-PBE0": 0.001, "r²SCAN": -0.001, "PBEsol": 0.001}, "spin_in_its_sphere_in_HSE06": {"s": -0.002, "p": -0.003, "d": 0.001}, "isotropic_a_MHz": {"HSE06": -20.5, "DD-PBE0": -21.1, "r²SCAN": -22.2, "PBEsol": -18.8}, "axial_b_MHz": {"HSE06": 1.23, "DD-PBE0": 1.24, "r²SCAN": 0.95, "PBEsol": 1.04}, "principal_values_in_HSE06_MHz": [-21.8, -21.6, -18.0], "axis_of_b_in_HSE06": "0.77 0.12 -0.63", "quadrupole_coupling_eQVzz/h_MHz": {"HSE06": -5.09, "DD-PBE0": -5.09, "r²SCAN": -5.1, "PBEsol": -5.25}, "η_in_HSE06": 0.38}, {"nucleus": "¹⁷O", "count": 1, "place_Å": "-1.34 -1.96 2.89", "from_the_nearest_atom_with_the_most_spin_Å": 2.66, "neighbours": "4 Al at 1.86 to 1.98 Å", "spin_on_each_atom": {"HSE06": 0.019, "DD-PBE0": 0.017, "r²SCAN": 0.024, "PBEsol": 0.032}, "spin_in_its_sphere_in_HSE06": {"s": 0.001, "p": 0.017}, "isotropic_a_MHz": {"HSE06": -3.94, "DD-PBE0": -4.15, "r²SCAN": -5.03, "PBEsol": -2.8}, "core's_part_of_a_in_HSE06_MHz": 2.77, "axial_b_MHz": {"HSE06": -3.76, "DD-PBE0": -3.45, "r²SCAN": -4.57, "PBEsol": -5.61}, "principal_values_in_HSE06_MHz": [-11.5, -0.18, -0.17], "axis_of_b_in_HSE06": "-0.49 -0.44 0.75", "quadrupole_coupling_eQVzz/h_MHz": {"HSE06": 2.47, "DD-PBE0": 2.51, "r²SCAN": 2.29, "PBEsol": 2.11}, "η_in_HSE06": 0.46}, {"nucleus": "¹⁷O", "count": 1, "place_Å": "-1.11 -2.06 -1.47", "from_the_nearest_atom_with_the_most_spin_Å": 2.73, "neighbours": "4 Al at 1.87 to 2.00 Å", "spin_on_each_atom": {"HSE06": 0.018, "DD-PBE0": 0.016, "r²SCAN": 0.021, "PBEsol": 0.028}, "spin_in_its_sphere_in_HSE06": {"s": 0.001, "p": 0.015}, "isotropic_a_MHz": {"HSE06": -4.42, "DD-PBE0": -4.58, "r²SCAN": -5.22, "PBEsol": -3.38}, "core's_part_of_a_in_HSE06_MHz": 2.49, "axial_b_MHz": {"HSE06": -3.38, "DD-PBE0": -3.12, "r²SCAN": -3.97, "PBEsol": -4.77}, "principal_values_in_HSE06_MHz": [-11.2, -1.05, -1.03], "axis_of_b_in_HSE06": "0.19 0.67 0.72", "quadrupole_coupling_eQVzz/h_MHz": {"HSE06": 2.29, "DD-PBE0": 2.32, "r²SCAN": 2.14, "PBEsol": 2.01}, "η_in_HSE06": 0.43}, {"nucleus": "¹⁷O", "count": 1, "place_Å": "1.35 2.23 -1.50", "from_the_nearest_atom_with_the_most_spin_Å": 4.07, "neighbours": "3 Al at 1.85 to 2.01 Å and 1 Zr at 1.97 Å", "spin_on_each_atom": {"HSE06": 0.015, "DD-PBE0": 0.014, "r²SCAN": 0.02, "PBEsol": 0.025}, "spin_in_its_sphere_in_HSE06": {"s": 0.001, "p": 0.014}, "isotropic_a_MHz": {"HSE06": -4.81, "DD-PBE0": -4.97, "r²SCAN": -5.57, "PBEsol": -3.96}, "core's_part_of_a_in_HSE06_MHz": 2.38, "axial_b_MHz": {"HSE06": -3.0, "DD-PBE0": -2.73, "r²SCAN": -3.77, "PBEsol": -4.44}, "principal_values_in_HSE06_MHz": [-10.8, -1.87, -1.75], "axis_of_b_in_HSE06": "0.44 0.88 -0.17", "quadrupole_coupling_eQVzz/h_MHz": {"HSE06": 2.37, "DD-PBE0": 2.38, "r²SCAN": 2.29, "PBEsol": 2.23}, "η_in_HSE06": 0.81}], "agreement_between_methods": {"about": "Each is against HSE06. The overlap is 1 − Σ|s − s′|/Σ(|s| + |s′|) over all atoms, and is 1 where their spins are the same. The counts and the mean are over the shells above that have a principal value of 5 MHz or more in HSE06, and the mean is of the changes' sizes, in the principal value whose axis lies nearest to that of HSE06's largest.", "DD-PBE0": {"overlap_of_the_atoms'_spins": 0.98, "shells_with_the_same_sign_of_a": "8 of 8", "same_strongest_shell": true, "mean_change_in_the_largest_principal_value_percent": 2}, "r²SCAN": {"overlap_of_the_atoms'_spins": 0.97, "shells_with_the_same_sign_of_a": "8 of 8", "same_strongest_shell": true, "mean_change_in_the_largest_principal_value_percent": 14}, "PBEsol": {"overlap_of_the_atoms'_spins": 0.91, "shells_with_the_same_sign_of_a": "8 of 8", "same_strongest_shell": true, "mean_change_in_the_largest_principal_value_percent": 12}}, "host_crystal": {"space_group": "R-3c", "primitive_cell_Å": ["-4.7596 0.0000 0.0000", "2.3798 -4.1219 0.0000", "-2.3798 1.3740 4.3321"], "supercell_matrix": [[-2, -3, -1], [0, 2, -1], [3, 0, -1]], "nearest_image_Å": 12.7}, "run_times": ["a rough start in PBEsol or PBEsol+U, an HSE06 relaxation, and the couplings in HSE06 and then in the three other methods, in VASP (190 atoms): 5,774 s on 16 vCPUs (Intel Xeon)."]}